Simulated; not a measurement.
{"formula": "Cs8AuCl3", "space_group": "C2/m", "property": "Bader charges", "method": {"name": "r²SCAN+rVV10, with Bader's analysis of the density", "program": "our DFT code", "known_error": "In our tests on over 100 crystals, our DFT code's and VASP's mean charges of an element differed by 0.01 e in the median, and by about 0.3 e at most, in perchlorates, where our DFT code's match a calculation with all the electrons."}, "notes": ["Sites are numbered by element in the order of the structure's list, and are given only where an element's atoms differ by 0.05 e or more.", "A Bader charge is not an oxidation state: in a salt it's usually smaller, and in an alloy it also counts how the atoms share the space.", "Our own script averages the atoms' charges, and gives any maximum of the density on a bond between two like atoms of a non-metal or metalloid to those atoms.", "Electrons between the atoms, as in an electride, count as an atom's unless the density has a maximum there.", "The values leave out spin–orbit coupling.", "The remaining notes are on the crystal's structure and ground state.", "r²SCAN+rVV10 can give a metal moments that are too large, or that the real one lacks, and can choose the wrong order."], "caution": "The crystal's structure or ground state is in some doubt; see the notes after the results.", "structure": {"cell": {"a": 17.454, "b": 10.053, "c": 10.413, "beta": 124}, "sites": [["Cs", "4i", 0.2456, 0, 0.2285], ["Cs", "4i", 0.2586, 0, 0.7759], ["Cs", "8j", 0.0085, 0.2544, 0.7708], ["Au", "2a", 0, 0, 0], ["Cl", "2b", 0, 0.5, 0], ["Cl", "4e", 0.25, 0.25, 0]], "relaxed_in": "r²SCAN+rVV10", "starting_structure": "a calculated one from the Alexandria database"}, "values": {"mean_charges_e": {"Cs": 0.56, "Au": -1.0, "Cl": -0.89}, "charges_of_unlike_sites_e": {"Cs1": 0.54, "Cs2": 0.62, "Cs3": 0.54}, "mean_basin_volumes_Å3": {"Cs": 63.3, "Au": 56.2, "Cl": 42.1}, "electrons_outside_the_atoms_per_formula_unit": 0.82}, "ground_state": {"method": "r²SCAN+rVV10", "program": "our DFT code", "energy_above_hull_meV_per_atom": 62, "magnetic_order": "ferromagnetic", "kind_of_order_is_decided_in_this_method": false}, "notes_on_the_results": {"notes": ["The density has maxima away from the nuclei, whose 0.82 electrons per formula unit belong to no atom.", "The basins leave out 9% of the cell, where the density is under 0.001 electrons per bohr³ or belongs to no atom.", "The remaining notes are on the crystal's structure and ground state.", "The crystal's structure is within 0.1 Å of space group R-3m.", "The magnetic order is undecided, since the runs disagree on how the lowest states rank."]}, "run_times": {"this_property": ["Our DFT code, r²SCAN+rVV10 single point with Bader charges (12 atoms, 5×5×5 k-mesh, spin-polarised): 9.8 min on 16 vCPUs (Intel Xeon)."]}}